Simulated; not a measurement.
{"material": "amorphous Al₃₈Ge₃₇Ti₂₅ oxide", "family": "optical oxide films and glasses", "design": {"base": "Ge", "second": "Ti", "second_percent": 25, "third": "Al", "third_percent": 38, "fourth": null, "fourth_percent": 0}, "nominal_atomic_percent": {"Al": 13.52, "Ge": 13.17, "O": 64.41, "Ti": 8.9}, "method": "One cell of this glass, which learned potentials quenched from the melt and DFT then relaxed. One cell's values scatter about the glass's. Springs kept the hot anions from pairing. So fast a quench leaves more disorder than a real glass has, and the composition may really crystallise or unmix. VASP then calculated the cells in r²SCAN+rVV10 at one k-point, without spin. A cell counts as relaxed if no force is over 0.15 eV/Å. A learned potential proposes how the ions follow a strain or a field, and directions in which it slides are pinned. That can leave one cell's modulus a fifth too high. The moduli are Voigt's averages, an upper bound. Neighbours are counted within 1.32 times the cation's usual distance to its three nearest anions, and their means are over the cations. The mean bond length averages each kind of bond's median. The formation energy is from the elements' crystals and molecules, whose runs had their own cutoff and k-meshes, with no correction. The electrons' responses are plain r²SCAN's. The spectrum is of independent electrons on a finer mesh, with the empty bands raised by HSE06's shift. Tauc's line is fitted where α is 30,000 to 200,000 per cm, and no gap is given where it ends well below the cells' lowest transitions. The index is at 633 nm, from ε∞ in a finite field, with that spectrum's dispersion.", "check_against_measurements": {"summary": "Against measurements on dense films and bulk glasses of oxides and oxynitrides, this method's mean error, and its root-mean-square error in a change, were: density 1% low and 5% (45 cases); Young's modulus 18% low and 21% (29 cases); index 1% high and 3% (34 cases); dielectric constant κ 3% low and 37% (76 cases); Tauc gap 13% low and 23% (31 cases, and 1 with no value). Over amorphous materials of all sorts, they were 1% high and 2% for 50 bond lengths, and 1% high and 13% for 53 coordination numbers. No formation energy or thermal conductivity was compared.", "properties": {"density": {"bar": "met", "least_change_taken_as_resolved": "12%"}, "Young's modulus": {"bar": "missed, with an error in a change of 21% (23% among films), against a bar of 11% and 64% for predicting no change", "least_change_taken_as_resolved": "26%"}, "refractive index": {"bar": "missed, with an error in a change of 4.1% among films, against a bar of 3.5% and 19% for predicting no change", "least_change_taken_as_resolved": "7%"}, "dielectric constant κ": {"bar": "missed, with an error in a change of 37% (45% among films), against a bar of 15% and 90% for predicting no change", "least_change_taken_as_resolved": "57%"}, "Tauc gap": {"bar": "missed, with an error in a change of 23%, against a bar of 9% and 39% for predicting no change", "least_change_taken_as_resolved": "26%"}, "mean bond length": {"bar": "missed, with an error in a change of 2.7% among films, against a bar of 2% and 22% for predicting no change", "least_change_taken_as_resolved": "4%"}, "mean coordination number": {"bar": "missed, with an error in a change of 13% (15% among films), against a bar of 10% and 69% for predicting no change", "least_change_taken_as_resolved": "17%"}}}, "atoms_in_the_cell": {"Al": 14, "Ge": 13, "O": 65, "Ti": 9}, "density_g_per_cm3": 3.858, "youngs_modulus_gpa": 116.458, "mean_coordination": 4.833, "mean_bond_length_angstrom": 1.847, "formation_energy_ev_per_atom": -2.645, "static_dielectric_constant": 11.528, "refractive_index": 1.882, "tauc_gap_ev": 4.273, "bulk_modulus_gpa": 85.71, "shear_modulus_gpa": 45.722, "electronic_dielectric_constant": 3.43, "hse06_gap_between_levels_at_gamma_ev": 4.145, "failures": [], "structure_from_the_learned_potential": {"cubic_cell_side_angstrom": 10.68, "positions_angstrom": {"Al": [[7.387, 7.959, 3.608], [0.785, 6.087, 4.493], [7.854, 8.897, 8.962], [6.12, 3.56, 3.264], [2.477, 8.901, 9.233], [1.871, 2.475, 1.688], [3.438, 10.333, 0.867], [3.249, 4.307, 4.242], [5.852, 1.48, 5.746], [8.647, 1.305, 8.899], [8.668, 2.202, 4.417], [7.778, 8.296, 0.996], [2.227, 5.694, 1.69], [7.976, 10.242, 6.268]], "Ge": [[7.716, 4.083, 7.872], [2.49, 7.908, 6.222], [5.483, 5.971, 1.087], [4.835, 4.402, 9.071], [1.203, 8.704, 2.464], [1.039, 0.968, 9.984], [4.714, 1.47, 2.566], [5.429, 8.97, 10.25], [1.937, 3.868, 9.618], [4.457, 9.531, 3.676], [1.132, 2.489, 5.001], [5.49, 1.395, 9.177], [9.407, 10.44, 2.237]], "O": [[2.784, 9.524, 2.577], [6.374, 5.007, 2.228], [3.784, 8.811, 5.312], [10.616, 10.02, 3.539], [8.061, 10.454, 8.104], [1.921, 10.224, 10.582], [5.686, 8.34, 3.634], [1.491, 7.279, 1.377], [8.886, 8.057, 10.258], [0.614, 1.675, 0.824], [2.269, 3.68, 5.545], [4.279, 3.218, 3.139], [10.119, 2.646, 5.235], [7.568, 1.063, 5.314], [7.077, 1.578, 9.933], [8.913, 1.41, 2.819], [8.966, 0.407, 0.635], [5.977, 8.469, 8.637], [8.302, 8.666, 5.045], [3.874, 6.042, 1.547], [4.761, 0.651, 4.284], [2.018, 6.339, 5.802], [3.731, 8.62, 10.581], [0.36, 4.353, 9.168], [2.145, 10.284, 8.164], [2.018, 4.088, 0.788], [3.312, 1.425, 1.43], [7.99, 9.377, 2.459], [10.245, 5.866, 0.528], [1.085, 8.97, 6.266], [7.358, 6.264, 4.461], [10.102, 6.96, 5.605], [5.391, 1.392, 7.448], [8.731, 3.876, 1.369], [6.318, 2.134, 2.121], [6.058, 6.904, 6.486], [6.08, 7.628, 0.812], [4.931, 10.361, 2.013], [5.897, 4.368, 7.639], [0.908, 7.811, 3.923], [1.071, 7.834, 9.364], [10.097, 5.32, 3.598], [3.162, 4.876, 8.875], [4.583, 5.378, 4.745], [9.227, 2.548, 10.124], [1.578, 2.373, 3.339], [5.689, 5.479, 10.1], [2.023, 5.272, 3.37], [5.874, 3.197, 5.153], [6.206, 9.777, 6.245], [8.244, 4.999, 9.248], [10.472, 0.697, 8.744], [10.567, 9.118, 1.323], [4.726, 2.841, 9.822], [7.858, 3.678, 3.798], [9.794, 10.313, 6.153], [8.075, 5.035, 6.466], [8.188, 7.004, 2.231], [7.059, 9.569, 10.539], [4.674, 0.05, 10.0], [2.143, 2.17, 9.28], [8.229, 2.484, 7.632], [8.414, 7.859, 7.626], [3.426, 8.078, 7.737], [1.606, 1.083, 5.945]], "Ti": [[9.567, 4.395, 10.31], [8.369, 6.88, 6.182], [10.272, 8.851, 5.055], [6.089, 5.195, 5.586], [0.809, 0.039, 7.112], [8.552, 5.19, 2.811], [8.161, 2.029, 0.973], [10.657, 7.562, 0.037], [5.243, 8.436, 6.86]]}}, "structure_relaxed_by_dft": {"cubic_cell_side_angstrom": 10.632, "positions_angstrom": {"Al": [[7.356, 7.923, 3.603], [0.795, 6.036, 4.489], [7.824, 8.839, 8.935], [6.077, 3.553, 3.252], [2.457, 8.85, 9.234], [1.849, 2.459, 1.605], [3.42, 10.252, 0.899], [3.254, 4.321, 4.188], [5.791, 1.465, 5.728], [8.598, 1.285, 8.86], [8.627, 2.195, 4.422], [7.766, 8.269, 1.01], [2.185, 5.679, 1.645], [7.924, 10.204, 6.237]], "Ge": [[7.69, 4.064, 7.862], [2.477, 7.867, 6.216], [5.452, 5.964, 1.1], [4.806, 4.426, 9.036], [1.18, 8.704, 2.478], [1.156, 0.906, 9.776], [4.689, 1.456, 2.55], [5.414, 8.936, 10.236], [1.933, 3.831, 9.513], [4.436, 9.48, 3.678], [1.127, 2.453, 4.918], [5.422, 1.412, 9.152], [9.367, 10.405, 2.229]], "O": [[2.783, 9.488, 2.611], [6.363, 4.985, 2.216], [3.757, 8.782, 5.314], [10.603, 9.973, 3.537], [8.024, 10.386, 8.064], [1.892, 10.122, 10.607], [5.652, 8.268, 3.65], [1.515, 7.302, 1.371], [8.848, 7.977, 10.217], [0.66, 1.731, 0.607], [2.274, 3.638, 5.457], [4.247, 3.202, 3.112], [10.077, 2.585, 5.277], [7.51, 1.066, 5.288], [7.021, 1.545, 9.893], [8.899, 1.42, 2.824], [8.932, 0.425, 0.619], [5.954, 8.423, 8.613], [8.259, 8.632, 5.05], [3.849, 5.99, 1.581], [4.731, 0.651, 4.279], [2.041, 6.284, 5.791], [3.72, 8.553, 10.561], [0.336, 4.281, 9.065], [2.035, 10.296, 8.241], [2.036, 4.078, 0.729], [3.292, 1.403, 1.417], [7.945, 9.349, 2.478], [10.319, 5.796, 0.552], [1.074, 8.938, 6.281], [7.353, 6.237, 4.448], [10.082, 6.929, 5.605], [5.302, 1.406, 7.424], [8.712, 3.867, 1.382], [6.299, 2.123, 2.118], [6.031, 6.868, 6.463], [6.061, 7.618, 0.861], [4.928, 10.296, 2.008], [5.875, 4.36, 7.609], [0.894, 7.759, 3.92], [1.06, 7.765, 9.304], [10.052, 5.258, 3.637], [3.137, 4.891, 8.78], [4.595, 5.385, 4.662], [9.125, 2.555, 10.071], [1.43, 2.32, 3.229], [5.654, 5.535, 10.043], [1.995, 5.248, 3.329], [5.816, 3.187, 5.143], [6.153, 9.758, 6.223], [8.217, 4.998, 9.234], [10.401, 0.764, 8.631], [10.469, 9.067, 1.334], [4.73, 2.884, 9.84], [7.806, 3.659, 3.814], [9.741, 10.284, 6.11], [8.056, 4.993, 6.437], [8.195, 6.975, 2.232], [7.053, 9.533, 10.5], [4.623, 0.043, 9.962], [2.236, 2.163, 9.087], [8.16, 2.457, 7.589], [8.38, 7.79, 7.615], [3.398, 8.096, 7.737], [1.645, 1.021, 5.831]], "Ti": [[9.551, 4.363, 10.276], [8.34, 6.829, 6.166], [10.236, 8.787, 5.054], [6.06, 5.161, 5.568], [0.767, 0.084, 7.027], [8.514, 5.161, 2.831], [8.109, 2.031, 0.965], [10.621, 7.511, 0.044], [5.217, 8.406, 6.855]]}}, "run_times": ["melt and quench on the learned potential PET-MAD-S 1.6 (with VASP's single points, to correct its pressure), 6 runs (96 to 104 atoms): 6,625 to 7,726 s each on 4 vCPUs (AMD EPYC).", "r²SCAN+rVV10 relaxation in VASP, 6 runs (96 to 104 atoms): 1,055 to 2,399 s each on 16 vCPUs (AMD EPYC, Intel Xeon).", "r²SCAN response to a field in VASP, 4 runs (101 to 104 atoms): 1,467 to 2,743 s each on 16 vCPUs (AMD EPYC, Intel Xeon).", "r²SCAN+rVV10 force constants in VASP, 4 runs (101 to 104 atoms): 936 to 1,376 s each on 16 vCPUs (AMD EPYC, Intel Xeon).", "r²SCAN+rVV10 elastic constants in VASP, 6 runs (96 to 104 atoms): 1,632 to 2,707 s each on 16 vCPUs (AMD EPYC, Intel Xeon).", "HSE06 levels in VASP, 4 runs (101 to 104 atoms): 251 to 418 s each on 16 vCPUs (AMD EPYC, Intel Xeon).", "r²SCAN optical spectrum in VASP, 4 runs (101 to 104 atoms): 808 to 1,142 s each on 16 vCPUs (AMD EPYC, Intel Xeon)."]}